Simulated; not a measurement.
{"material": "amorphous W₇₉Ta₂₁", "nominal_atomic_percent": {"Ta": 21.0, "W": 79.0}, "how_its_cells_were_made": "The learned potential PET-MAD-S 1.6 cooled 6 melts of about 99 atoms (starting temperature 3300 to 3700 K) at 27 to 260 K/ps, with its pressure corrected to DFT's, to 45% of their starting temperature, and then to 300 K in a few ps. VASP, in r²SCAN at one k-point, without spin, then relaxed each glass's atoms and volume at 0 K. So fast a quench leaves more disorder than a real glass has, and the composition may really crystallise or unmix.", "cell": "Number 1 of 5. One cell's values scatter about the glass's.", "atoms_in_the_cell": {"Ta": 20, "W": 77}, "structure": {"method": "A learned potential's quench, relaxed in r²SCAN by VASP.", "cubic_cell_side_angstrom": 11.8, "positions_angstrom": {"Ta": [[3.59, 10.82, 1.7], [7.66, 6.74, 9.69], [6.65, 9.7, 10.11], [11.64, 8.36, 11.26], [4.36, 0.88, 7.16], [4.92, 6.11, 6.26], [0.24, 6.29, 9.48], [2.37, 4.15, 11.21], [9.73, 4.7, 8.36], [1.18, 0.05, 2.25], [1.94, 1.86, 6.72], [10.01, 7.75, 4.85], [11.04, 2.78, 6.04], [0.2, 5.68, 0.96], [11.2, 3.81, 10.72], [3.46, 2.4, 1.91], [2.73, 5.79, 8.36], [6.2, 2.64, 8.65], [1.62, 8.36, 1.77], [7.82, 0.72, 10.17]], "W": [[2.31, 11.51, 9.1], [4.44, 10.01, 8.31], [9.81, 6.07, 11.23], [9.15, 10.65, 8.03], [9.75, 3.76, 1.3], [2.86, 7.06, 4.34], [7.76, 2.04, 1.03], [3.15, 9.75, 4.08], [2.99, 0.89, 11.55], [3.47, 0.49, 4.37], [9.44, 0.43, 5.77], [10.2, 1.92, 8.85], [11.5, 5.54, 6.49], [9.32, 7.51, 7.45], [2.78, 6.85, 11.32], [5.35, 2.65, 11.41], [8.29, 0.17, 2.91], [8.33, 3.46, 10.42], [8.05, 9.85, 5.46], [4.06, 7.63, 1.97], [5.17, 4.98, 9.96], [5.58, 7.26, 11.54], [0.75, 2.8, 1.23], [0.79, 1.6, 10.21], [0.31, 6.5, 3.82], [5.81, 0.2, 0.56], [4.91, 7.41, 8.99], [6.54, 3.76, 5.54], [7.09, 5.24, 7.6], [6.59, 6.86, 2.28], [1.98, 4.64, 5.56], [6.6, 1.0, 5.26], [3.99, 3.01, 4.75], [8.24, 7.98, 0.43], [10.87, 11.26, 10.25], [4.08, 3.79, 7.29], [9.14, 4.89, 5.47], [3.56, 8.32, 6.5], [4.73, 4.94, 1.03], [8.18, 8.98, 2.97], [8.35, 2.53, 7.1], [0.84, 3.78, 8.33], [5.04, 0.29, 9.82], [6.81, 11.6, 7.7], [11.74, 0.23, 7.62], [2.28, 8.51, 9.11], [11.7, 9.38, 8.66], [9.28, 9.03, 10.07], [1.43, 10.5, 11.42], [10.34, 10.49, 3.69], [0.56, 0.14, 4.94], [7.41, 6.72, 5.03], [10.72, 10.66, 1.1], [5.92, 11.03, 3.4], [1.49, 2.48, 3.92], [9.32, 6.09, 2.62], [5.18, 10.46, 5.8], [4.88, 5.26, 3.65], [8.32, 10.79, 0.4], [3.86, 9.49, 11.08], [10.22, 1.39, 0.06], [7.4, 5.16, 0.33], [3.36, 2.47, 9.32], [6.75, 8.49, 7.33], [6.0, 9.42, 1.29], [5.56, 8.29, 4.35], [10.94, 9.85, 6.24], [0.64, 9.1, 4.23], [8.7, 2.55, 4.11], [0.93, 7.74, 6.72], [10.79, 1.41, 3.02], [5.94, 2.2, 2.95], [7.37, 4.42, 2.91], [11.29, 4.12, 3.55], [2.34, 5.14, 2.46], [2.17, 10.52, 6.6], [10.68, 8.13, 2.03]]}}, "density": {"method": "The volume that VASP's r²SCAN gave after the learned potential's quench.", "known_error": "Against 31 measured amorphous metals it was 3% high on average, and its root-mean-square error in a change was 9%.", "g_per_cm3": 18.0}, "resistivity": {"method": "Calculated by the Kubo–Greenwood formula, in r²SCAN without spin, by our plane-wave PAW DFT code, at 500 eV on a shifted 3×3×3 mesh. The formula's delta function is broadened to a half-width of 0.1 eV at 1/e of its height. The conductivity is averaged over the axes. The structure is VASP's relaxed one, with no thermal motion, so the temperature enters only by the Fermi function. Spin–orbit coupling, localisation beyond the cell, and a real sample's impurities, voids and surfaces are left out.", "known_error": "It narrowly missed our bar on 93 measured amorphous metals with under 40% of Mn, Fe and Co. It was about 10% low on average, and the root-mean-square error of the logarithm was 26% (32% among films), against 53% for one constant. By a split made afterwards, the 71 that are based on transition metals give 21% against 28%, with 83% of clearly different pairs in the right order, where our bar is 85%. All ten that measure over 300 µΩ cm came out at 0.4 to 0.7 of that. Only one of the 93 held nitrogen, and none was a boride or phosphide of an early transition metal.", "cautions": ["Some of these results are doubtful; see the notes after them."], "at_300_k_microohm_cm": 152.0, "at_other_broadenings_microohm_cm": {"0.05 eV": 155.0, "0.2 eV": 138.0, "0.4 eV": 133.0}, "notes_on_the_results": {"cautions": ["In this cell, the program found no broadening at which the conductivity is level at 300 K.", "Among the checked alloys that were calculated at 100 to 200 µΩ cm, one constant did as well as this method (22%), so a small difference from another such alloy may not be real."]}}, "density_of_states": {"method": "Our sums over the same levels, in r²SCAN without spin, by our plane-wave PAW DFT code, each broadened by exp(−x²/s²) with s = 0.15 eV, and counting both spins.", "known_error": "It wasn't checked against measurements. A measured Sommerfeld coefficient is larger than the bare one, by the electrons' coupling to vibrations and spins.", "at_the_fermi_level_per_ev_and_atom": 0.72}, "run_times": ["r²SCAN ground state and Kubo–Greenwood sums in our DFT code (97 atoms): 322 s on 16 vCPUs (AMD EPYC)."]}